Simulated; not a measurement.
{"formula": "KYbW2O8", "space_group": "C2/c", "property": "relaxed structure and ground state", "method": {"name": "vdW-DF3-opt2", "program": "VASP 6.6.1", "in_general": "The crystal is relaxed with density functional theory in VASP, a plane-wave PAW code, using vdW-DF3-opt2, a nonlocal van der Waals functional, with spin. DFT starts from a learned potential's guess (PET-MAD or PET-OMat) where that lies near the starting structure, and from the starting structure too where the guess goes far. A few collinear magnetic orders are tried wherever a moment survives, and the relaxation keeps the starting symmetry unless such an order lowers it. All this is at 0 K, for perfectly ordered crystals, without zero-point energy, spin–orbit coupling or a Hubbard U. VASP gives the energies, forces and stresses, and our own optimiser moves the atoms and the cell, with the stress corrected for the finite cutoff.", "caveats": ["The ground state's runs didn't search the filling of the open d or f shell, so a state of lower energy, perhaps with a gap, may have been missed."]}, "notes": ["Yb's 4f electrons are in the valence. Functionals often place such levels poorly, and we haven't tested vdW-DF3-opt2 on them."], "caution": "Some of these results are doubtful; see the notes after them.", "values": {"volume_Å3_per_atom": 12.99, "density_g_per_cm3": 7.54, "formation_energy_eV_per_atom": -2.598, "band_gap_eV": 0.0, "magnetic_order": "ferromagnetic", "net_spin_moment_μB_per_formula_unit": 1.0, "largest_atomic_spin_moment_μB": 0.83}, "structure": {"cell": {"a": 10.648, "b": 10.308, "c": 7.49, "beta": 130.69}, "sites": [["K", "4e", 0, 0.2029, 0.25], ["Yb", "4e", 0, 0.7719, 0.25], ["W", "8f", 0.1983, 0.4991, 0.7346], ["O", "8f", 0.0225, 0.3908, 0.9693], ["O", "8f", 0.1237, 0.0835, 0.6861], ["O", "8f", 0.1923, 0.4252, 0.4467], ["O", "8f", 0.2226, 0.1597, 0.1242]], "relaxed_in": "vdW-DF3-opt2", "starting_structure": "a calculated one from the Materials Project", "before_relaxation": {"space_group": "C2/c", "cell": {"a": 11.215, "b": 10.847, "c": 7.488, "beta": 131.01}, "sites": [["K", "4e", 0, 0.2136, 0.25], ["Yb", "4e", 0, 0.7749, 0.25], ["W", "8f", 0.1947, 0.4967, 0.7015], ["O", "8f", 0.01, 0.3902, 0.961], ["O", "8f", 0.1493, 0.1068, 0.7021], ["O", "8f", 0.1848, 0.4412, 0.4371], ["O", "8f", 0.1944, 0.1422, 0.1247]]}}, "notes_on_the_results": {"notes": ["Relaxed KYbW₂O₈: space group C2/c, 24 atoms in the primitive cell, 12.99 Å³ per atom, 7.54 g/cm³", "Neighbours: K has 12 O at 2.77 to 3.39 Å [2 more O at 3.83 Å]. Yb has 8 O (6 at 2.24 to 2.30 and 2 at 2.71 Å). W has 6 O at 1.80 to 2.25 Å [WO₆ octahedron, uneven bonds, angles 72 to 105°]. O1 has 2 W at 1.97 and 2.10 Å, 1 Yb at 2.25 Å and 1 K at 2.98 Å. O2 has 1 W at 1.80 Å, 1 Yb at 2.24 Å and 2 K at 2.88 and 3.39 Å. O3 has 2 W at 1.81 and 2.25 Å (135° apart) and 2 K at 2.77 and 2.82 Å. O4 has 1 W at 1.83 Å, 2 Yb at 2.30 and 2.71 Å and 1 K at 3.10 Å. The shortest W–W distance is 3.29 Å, Yb–W 3.55 Å, K–W 3.67 Å and K–Yb 3.75 Å.", "DFT ends in this structure both from the starting structure and from a learned potential's guess.", "Formation energy: −2.598 eV per atom, from bcc K (space group Im-3m), fcc Yb (space group Fm-3m), bcc W (space group Im-3m) and O₂ molecules.", "Magnetism: undecided, since the lowest states are too close to rank with confidence. One has opposed spins and no net moment, and the results here are for another, which is ferromagnetic, with a net moment of 1.00 μB per formula unit (μ₀M = 0.075 T). The moments within atomic spheres, whose radii are about 0.4 of each atom's shortest bond and so grow with it, are Yb 0.83, O1 0.03 μB.", "This is the lowest state found from eight collinear starts. On the structure relaxed from parallel spins, rougher runs with fewer k-points give the states these energies in meV per Yb, by the share of Yb–Yb pairs that are opposed: parallel, 0; none at 4.07 Å and all at 6.01 Å, +6.8; half at 4.07 Å and none at 6.01 Å, +8.6; all at 4.07 Å and all at 6.01 Å, +15.6. With the full k-points, and relaxed only where that promised a gain, the best other state lies 7.8 meV per Yb higher. The list leaves out further states, from +17.7 up.", "Band gap (vdW-DF3-opt2): none, so it is a metal. Its Fermi level lies less than 0.1 eV below a gap of about 3.0 eV, with 2 holes between them for every 24 atoms. The density of states at the Fermi level, averaged over about 0.1 eV, is 0.95 per eV per atom. Its spin polarisation is 100%, in favour of the minority spin. It is a half-metal: the majority spin has a gap of 3.38 eV, with the Fermi level 0.32 eV above the gap's lower edge."]}, "run_times": {"this_calculation": ["The learned potential PET-MAD, first guess at the structure, which DFT may not use (24 atoms): 14 s on 4 vCPUs (AMD EPYC).", "VASP, vdW-DF3-opt2 single point, 13 runs: from 10 min (24 atoms, 16 k-points, spin-polarised, light settings) to 9.6 h (48 atoms, 80 k-points, spin-polarised) on 32 vCPUs, summing to 28 h.", "The learned potential PET-OMat, finite-difference Hessian to precondition DFT's relaxation, 3 runs (24 atoms): 10 to 12 s each on 4 vCPUs, summing to 33 s.", "VASP, vdW-DF3-opt2 relaxation, 3 runs (24 atoms, spin-polarised): from 3.2 h (60 k-points, 7 steps) to 7.9 h (160 k-points, 6 steps) on 32 vCPUs (AMD EPYC), summing to 15 h.", "VASP, vdW-DF3-opt2 single point, unfinished (48 atoms, 80 k-points, spin-polarised): 10 h on 32 vCPUs (Intel Xeon).", "VASP, vdW-DF3-opt2 single point with band energies, 2 runs (24 atoms, 160 k-points, spin-polarised): 54 min (bands at 182 k-points) and 2.0 h (bands at 192 k-points) on 32 vCPUs.", "Together these used 1774 vCPU-hours."]}}